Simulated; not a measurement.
{"formula": "FrSm(SeO4)2", "space_group": "P-3", "property": "relaxed structure and formation energy", "method": {"name": "r²SCAN", "program": "our DFT code", "known_error": "On compounds of trivalent lanthanides with 4f in the core in our tests, it missed measured volumes by 1.5% and five formation enthalpies by 0.1 eV per atom on average."}, "notes": ["DFT took every step of the relaxation. No distortion of lower symmetry was looked for, except any that an order of spins or orbitals brings, so the crystal may be unstable against one.", "The values with spin–orbit coupling rest on a further run, with no atom moved. All the others leave it out.", "The hull is built from a list of measured and predicted phases of these elements, in the same method. Most of those were relaxed by a learned potential and then loosely by DFT, which in a few left the potential's cell as it was.", "A label such as O1 counts that element's sites, in the structure's order.", "Our list of phases has no other structure of this formula, so none was compared.", "Nearly all the compounds of Fr from which the hull is built are copies of like elements' compounds, so a missing competing phase is likelier than usual.", "Sm is calculated as trivalent, with its 4f electrons held in the core, so their moment and levels are left out. Its PAW file is pslibrary's, regenerated with an added f projector that was set by agreement with VASP.", "Holding 4f in the core leaves false steps in formation energy from one lanthanide to the next. In our tests against measurement, and relative to La₂O₃, the sesquioxides in plain r²SCAN are bound too weakly by 0.4 eV for each Pr, 0.25 for Nd and 0.1 for Sm, and too strongly by up to 0.1 for Tb to Er and 0.2 for Tm. Gd's and Lu's, with 4f in the valence, are 0.15 and 0.2 too weak on that scale. The steps are smaller in alloys. The energy above the hull mostly cancels these steps. A frozen 4f shell overstates the lanthanides' contraction. In our r²SCAN tests against measured cells, insulators' volumes were typically 2% too large with Pr or Nd and 1 to 2% too small with Dy to Tm, against 0.5% too large with Y, La or Lu. Sm's empty 4f level may really lie below the conduction band, and narrow the gap.", "Francium has no stable isotope, so this crystal is radioactive.", "The gap in r²SCAN is usually too narrow, unless a real 4f level lies inside it.", "Its values with spin–orbit coupling are our DFT code's without it, plus the changes that VASP finds in r²SCAN, since our DFT code can't add it with our PAW files that hold 4f electrons in the core."], "structure": {"cell": {"a": 5.556, "c": 9.152}, "sites": [["Fr", "1a", 0, 0, 0], ["Sm", "1b", 0, 0, 0.5], ["Se", "2d", "1/3", "2/3", 0.282], ["O", "2d", "1/3", "2/3", 0.1054], ["O", "6g", 0.0893, 0.3639, 0.3456]], "relaxed_in": "r²SCAN", "before_relaxation": {"source": "a guess, made by putting other elements into another crystal's structure, with its cell estimated from like compounds, by learned potentials and a fit to DFT's volumes", "space_group": "P-3", "cell": {"a": 5.667, "c": 9.234}, "sites": [["Fr", "1a", 0, 0, 0], ["Sm", "1b", 0, 0, 0.5], ["Se", "2d", "1/3", "2/3", 0.2803], ["O", "2d", "1/3", "2/3", 0.1012], ["O", "6g", 0.0943, 0.3602, 0.3442]]}}, "values": {"formation_energy_eV_per_atom": -1.671, "energy_above_hull_meV_per_atom": 0, "band_gap_eV": 4.91, "gap_is_direct": true, "least_direct_gap_eV": 4.91, "density_g_per_cm3": 4.47, "volume_Å3_per_atom": 20.39, "magnetic_order_without_4f_moments": "none", "formation_energy_with_spin_orbit_eV_per_atom": -1.665, "band_gap_with_spin_orbit_eV": 4.85, "least_direct_gap_with_spin_orbit_eV": 4.85, "dimensions_of_bonding": 3, "is_polar": false, "nearest_neighbours_Å": {"Se–O": 1.62, "Sm–O": 2.31, "Fr–O": 3.35}, "neighbours": {"Fr": "12 O (6 at 3.35 and 6 at 3.65 Å)", "Sm": "6 O at 2.31 Å [SmO₆ octahedron, angles 86 to 94°]", "Se": "4 O (1 at 1.62 and 3 at 1.65 Å) [SeO₄ tetrahedron]", "O1": "1 Se at 1.62 Å and 3 Fr at 3.35 Å", "O2": "1 Se at 1.65 Å, 1 Sm at 2.31 Å and 1 Fr at 3.65 Å"}, "lowest_mixture_of_other_formulas": [{"formula": "Sm2(SeO4)3", "space_group": "R-3c", "share_of_atoms": 0.708, "formation_energy_eV_per_atom": -1.698, "structure_is_by_analogy": true}, {"formula": "Fr2SeO4", "space_group": "Pnma", "share_of_atoms": 0.292, "formation_energy_eV_per_atom": -1.511, "structure_is_by_analogy": true}], "energy_above_that_mixture_meV_per_atom": -28}, "notes_on_the_results": {"notes": ["Through its 6 O, Sm shares corners with 6 Se. Through its 4 O, Se shares corners with 3 Sm. That count leaves out Fr.", "The formation energy is relative to bcc Fr (a calculated form, as the solid has never been made), rhombohedral Sm, trigonal Se and O₂ molecules.", "The relaxed crystal is itself among the listed phases, one built by analogy with a form of CsSmSe₂O₈.", "No moments survive from a start with parallel spins.", "The band gap is direct, at Γ.", "In VASP's r²SCAN, the gap with spin–orbit coupling is 4.85 eV, against 4.91 eV without it."]}, "run_times": {"relaxation_and_ground_state": ["Our DFT code, r²SCAN single point, 2 runs (12 atoms): 29 s (196 k-points) and 40 s (48 k-points, spin-polarised) on 4 vCPUs (Intel Xeon).", "Our DFT code, r²SCAN relaxation (12 atoms, 48 k-points, 8 steps): 1.9 min on 4 vCPUs (Intel Xeon).", "Our DFT code, r²SCAN single point with band energies, 2 runs (12 atoms, 48 k-points): 19 s (bands at 3 k-points) and 30 s (bands at 52 k-points) on 4 vCPUs (Intel Xeon)."]}}